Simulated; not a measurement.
{"formula": "Ba2MgSnTe5", "space_group": "Cmc2_1", "property": "refractive index and optical absorption", "method": {"name": "r²SCAN+rVV10 by independent particles, moved to HSE06's gap, without excitons, local fields, phonons or spin–orbit coupling", "program": "dft", "known_error": "In our test on PbTe, whose gap spin–orbit coupling nearly closes, this method falsely made it a solar cell of 28% efficiency."}, "caution": "Some of these results are doubtful; see the notes after them.", "structure": {"cell": {"a": 4.453, "b": 21.295, "c": 13.623}, "sites": [["Ba", "4a", 0, 0.1249, 0], ["Ba", "4a", 0, 0.1272, 0.3769], ["Mg", "4a", 0, 0.2284, 0.7241], ["Sn", "4a", 0, 0.4329, 0.1375], ["Te", "4a", 0, 0.0356, 0.7571], ["Te", "4a", 0, 0.2913, 0.3568], ["Te", "4a", 0, 0.3113, 0.0696], ["Te", "4a", 0, 0.3566, 0.6895], ["Te", "4a", 0, 0.4959, 0.9615]], "relaxed_in": "r²SCAN+rVV10", "starting_structure": "a calculated one from the Alexandria database"}, "values": {"refractive_index_at_long_wavelengths": 3.24, "electronic_permittivity": 10.5, "refractive_index_at_589_nm": 2.97, "refractive_index_at_589_nm_by_polarisation": {"along a": 2.98, "along b": 2.75, "along c": 3.16}, "birefringence_at_long_wavelengths": 0.48, "birefringence_at_589_nm": 0.411, "abbe_number": null, "onset_of_direct_absorption_at_1_per_μm_eV": 0.43, "onset_above_band_gap_eV": 0.04, "onset_of_direct_absorption_at_10_per_μm_eV": 1.65, "direct_absorption_at_589_nm_per_μm": 14, "efficiency_of_an_ideal_solar_cell_0.5_μm_thick_by_direct_absorption_percent": 8.6}, "ground_state": {"method": "r²SCAN+rVV10", "program": "dft", "energy_above_hull_meV_per_atom": 38, "magnetic_order": "none"}, "notes_on_the_results": {"notes": ["Spin–orbit coupling takes much of HSE06's gap, so this spectrum, which lacks it, may be far from the real one.", "Every transition is moved up by 0.26 eV, which makes the least direct gap 0.41 eV, as in HSE06. The band gap in HSE06 is 0.38 eV, and without phonons nothing is absorbed between the two.", "The transition across r²SCAN+rVV10's least direct gap, at Γ, is weak: its Kane energy 2|p|²/m is 0.22 eV, as a mean over polarisations (0.65 along a, 0.00 along b and 0.00 along c). The first transition at that point whose mean Kane energy is 1 eV or more lies 2.63 eV higher.", "The polarisations' onsets lie close together: their spread, from where one reaches 1 per μm to where all do, is 0.06 eV.", "Up to 7 eV, the mean ε₂, smoothed by 0.1 eV, has peaks of 2.8 at 0.6 eV, 4.7 at 2.4 eV and 11 at 4.8 eV.", "Light of 589 nm lies above the direct gap, so the index there is the real part of a complex one, which we haven't tested and which can change fast with the wavelength. The mean index doesn't rise from 656 nm to 486, where it is 2.86 and 2.71, so it has no Abbe number.", "Sunlight (AM1.5G) offers 67.1 mA/cm² above the band gap of 0.38 eV, of which a film 500 nm thick on a mirror, with no reflection at its front, absorbs 65.2. With only the radiative loss of a perfect absorber with that gap, a film's efficiency would be 8.6%. That is as uncertain as the absorption near the edge.", "The shift exceeds the gap that it corrects, so the strength of the absorption near the edge is uncertain. If p, d or f levels of Te form a band edge, spin–orbit coupling mixes them, which can brighten a weak or forbidden transition, though not one that parity forbids.", "Spin–orbit coupling, which is left out, narrows the least direct gap by 0.21 eV, and may move the onsets by as much. A solar cell's efficiency could be far from this one.", "Spin–orbit coupling may invert these bands, which would make this spectrum's edge false.", "The onsets share the error of HSE06's gap. In our tests on 27 semiconductors to which it gave under 1 eV, HSE06 missed the measured gap by 0.2 eV on average.", "The remaining notes are on the crystal's structure and ground state.", "In r²SCAN+rVV10, a gap as narrow as this crystal's is often half the real one, or less.", "Spin–orbit coupling takes the ground state's density of states at the Fermi level from 0.00 to 0.04 per eV per atom."]}, "run_times": {"this_property": ["HSE06 single point with band energies, 2 runs (18 atoms, 24 k-points): 43 s (bands at 5 k-points) and 47 s (bands at 4 k-points) on 32 vCPUs (AMD EPYC).", "r²SCAN+rVV10 single point with independent-particle optics (18 atoms, 81 k-points, 254 bands, k·p interpolation between the k-points): 1.8 min on 16 vCPUs (AMD EPYC).", "r²SCAN+rVV10 single point with independent-particle optics (18 atoms, 81 k-points, 1 k-point for the optics, 45 empty bands): 68 s on 16 vCPUs (AMD EPYC).", "Together these used 94 vCPU-minutes."]}}